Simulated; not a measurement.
{"material": "HfO2 with Y on 12.5% of the cation sites and Nb on 12.5% of the cation sites, stress-free", "wanted": "its permittivity, stiffness and piezoelectric constants", "series": ["Fluorite oxides with 4 Y on cation sites and 4 Nb on cation sites, in a cell of 32 formula units, stress-free: the host changes", "HfO2 with 4 X on cation sites and 4 Nb on cation sites, in a cell of 32 formula units, stress-free: the element X changes", "HfO2 with n Y on cation sites and n Nb on cation sites, in a cell of 32 formula units, stress-free: the number n changes"], "method": "Plane-wave PAW DFT in our DFT code, at 0 K, in a neutral periodic cell of 32 formula units, Hf24Y4Nb4O64, with a smooth cutoff centred at 570 eV (510 in HSE06). Structures were searched with the learned potential PET-MAD, and relaxed on the forces of r²SCAN+rVV10. The cations are in one fixed quasi-random arrangement. The search for the tetragonal phase leans against forms in which Hf and Zr lose their eighth bond, so such a form can lie lower. The cell's edges are relaxed and its angles held, but for the monoclinic one. Values in r²SCAN, PBEsol, LDA and HSE06 are each relaxed again in that functional, on its own lattice. Gaps are between the last filled and the first empty level on four k-points that include Γ, after a search for lower electronic states. Optical permittivities and Born charges are by perturbation theory, on k-points that our DFT code refines. The ions' harmonic response, the stiffness and the Berry phases are by finite differences on the k-point (¼, ¼, ¼), and in HSE06 on those four points.", "definitions": "Permittivities are relative and at fixed strain, stiffnesses are at fixed field, and piezoelectric constants are the proper ones. All are those of one domain, with no part from moving walls, hopping defects or a change of phase. Axes 1, 2 and 3 are x, y and z, which lie along or near each cell's a, b and c. In the polar phase a is the long axis, and c points along the polarisation as counted from the fluorite structure. The tetragonal phase has a cell like the fluorite's, and its fourfold axis is that of its largest shift, which is usually a. d33f is along c, with the plane across it clamped. A mean is a third of the trace. The effective polar frequency is that at which one vibration with all the Born charges' strength would give the ions' part of the permittivity. The shifts are means along axis 3, for a field or a strain along it, and linearity is tested only there. Coordinations are Hoppe's effective ones.", "known_errors": ["Mean errors of r²SCAN+rVV10 against measurements at room temperature, with marks that were set beforehand: monoclinic and polar fluorites' static permittivity, 17% on 4 values (mark 25%); bulk yttria-stabilised zirconia's static permittivity, 21% on 4 values (mark 20%) and 44% on 1 change with doping, which misses; doped tetragonal and cubic films' static permittivity, 41% on 6 values (mark 25%), which misses; yttria-stabilised zirconia's optical permittivity, 9% on 1 value (mark 10%).", "For HfO2 and its alloys alone, the sizes were off by these amounts: static permittivity −31 to +145% (8 values).", "For ZrO2 and its alloys alone, the sizes were off by these amounts: static permittivity −11 to +27% (6 values); optical permittivity +9% (1 value).", "Laboratories differ by up to about half on these permittivities. Stiffnesses, piezoelectric constants, strained films and uncompensated vacancies weren't checked against measurements.", "Against denser k-meshes, in one or two doped cells, the semilocal permittivities, stiffnesses and e33 moved by 0.2% at most, and the shears' e by under 2%, but the one k-point splits tetragonal HfO2's two equal principal values by up to 6%.", "In 16 polar cells VASP, along our DFT code's patterns of shifts, differed on average by 2.9% in the ions' part of ε33, 3.7% in e33 and 0.6% in C33.", "In 3 doped hafnias, the standard deviation between two or three quasi-random arrangements was 0 to 2% in the monoclinic phase's mean static permittivity, 1 to 5% in the polar one's, 18 to 39% in the tetragonal one's and 7 to 43% in e33.", "In 5 doped zirconias, the standard deviation between two or three quasi-random arrangements was 0 to 1% in the monoclinic phase's mean static permittivity, 1 to 10% in the polar one's, 2 to 7% in the tetragonal one's and 3 to 32% in e33."], "doubts": ["Some of these results are doubtful; see the notes after them."], "phases": {"polar orthorhombic (Pca2₁)": {"mean_static_permittivity": {"r²SCAN+rVV10": 23.6, "r²SCAN": 24.7, "PBEsol": 25.0, "LDA": 23.4, "HSE06": 24.1}, "static_permittivity_11_22_33": {"r²SCAN+rVV10": [20.7, 25.7, 24.5], "r²SCAN": [21.2, 27.0, 25.9], "PBEsol": [22.1, 27.8, 25.3], "LDA": [20.9, 25.9, 23.3], "HSE06": [20.5, 26.2, 25.8]}, "mean_optical_permittivity": {"r²SCAN+rVV10": 4.88, "r²SCAN": 4.85, "PBEsol": 5.31, "LDA": 5.34, "HSE06": 4.52}, "e33_C_per_m2": {"r²SCAN+rVV10": -1.64, "r²SCAN": -1.58, "PBEsol": -1.53, "LDA": -1.65, "HSE06": -1.66}, "e31_C_per_m2": {"r²SCAN+rVV10": -2.01, "r²SCAN": -2.49, "PBEsol": -1.91, "LDA": -1.48, "HSE06": -2.75}, "e32_C_per_m2": {"r²SCAN+rVV10": -1.68, "r²SCAN": -1.79, "PBEsol": -1.58, "LDA": -1.47, "HSE06": -1.83}, "e15_C_per_m2": {"r²SCAN+rVV10": -0.3, "r²SCAN": -0.4, "PBEsol": -0.29, "LDA": -0.2, "HSE06": -0.46}, "e24_C_per_m2": {"r²SCAN+rVV10": 0.76, "r²SCAN": 0.75, "PBEsol": 0.8, "LDA": 0.82, "HSE06": 0.64}, "d33_pm_per_V": {"r²SCAN+rVV10": -2.6, "r²SCAN": -2.0, "PBEsol": -2.4, "LDA": -3.1, "HSE06": -2.2}, "d31_pm_per_V": {"r²SCAN+rVV10": -4.1, "r²SCAN": -6.7, "PBEsol": -4.0, "LDA": -2.0, "HSE06": -8.5}, "d32_pm_per_V": {"r²SCAN+rVV10": -2.1, "r²SCAN": -2.0, "PBEsol": -2.0, "LDA": -1.8, "HSE06": -1.8}, "d15_pm_per_V": {"r²SCAN+rVV10": -3.3, "r²SCAN": -4.9, "PBEsol": -3.5, "LDA": -2.1, "HSE06": -6.0}, "d24_pm_per_V": {"r²SCAN+rVV10": 8.5, "r²SCAN": 8.6, "PBEsol": 9.6, "LDA": 9.2, "HSE06": 7.2}, "d33f_pm_per_V": {"r²SCAN+rVV10": -4.41, "r²SCAN": -4.23, "PBEsol": -4.26, "LDA": -4.45, "HSE06": -4.44}, "C11_C22_C33_GPa": {"r²SCAN+rVV10": [357, 388, 373], "r²SCAN": [318, 382, 375], "PBEsol": [345, 373, 360], "LDA": [392, 395, 372], "HSE06": [294, 385, 380]}, "C23_C13_C12_GPa": {"r²SCAN+rVV10": [125, 104, 137], "r²SCAN": [122, 90, 119], "PBEsol": [124, 105, 135], "LDA": [134, 124, 160], "HSE06": [120, 78, 107]}, "C44_C55_C66_GPa": {"r²SCAN+rVV10": [90, 87, 129], "r²SCAN": [87, 78, 121], "PBEsol": [84, 82, 122], "LDA": [89, 92, 133], "HSE06": [89, 74, 118]}, "Hill_bulk_and_shear_moduli_GPa": {"r²SCAN+rVV10": [205, 109], "r²SCAN": [191, 105], "PBEsol": [200, 103], "LDA": [221, 111], "HSE06": [181, 103]}, "gap_eV": {"r²SCAN+rVV10": 3.45, "r²SCAN": 3.47, "PBEsol": 3.04, "LDA": 3.04, "HSE06": 4.69}, "lattice_constants_A": {"r²SCAN+rVV10": [5.251, 5.041, 5.07], "r²SCAN": [5.271, 5.054, 5.087], "PBEsol": [5.245, 5.038, 5.066], "LDA": [5.196, 4.998, 5.021], "HSE06": [5.268, 5.053, 5.085]}, "what_explains_them_in_r²SCAN+rVV10": {"volume_per_cation_site_A3": 33.55, "density_g_per_cm3": 9.335, "by_element": {"Y": {"coordination": 6.7, "bond_A": 2.254, "bader_charge_e": 2.25, "mean_born_charge_e": 4.0, "shift_against_O_pm_per_MV_per_cm": 0.88, "shift_against_O_pm_per_percent_of_strain": -1.67}, "Hf": {"coordination": 6.7, "bond_A": 2.132, "bader_charge_e": 2.73, "mean_born_charge_e": 5.25, "shift_against_O_pm_per_MV_per_cm": 0.79, "shift_against_O_pm_per_percent_of_strain": -1.12}, "Nb": {"coordination": 6.3, "bond_A": 2.037, "bader_charge_e": 2.88, "mean_born_charge_e": 6.19, "shift_against_O_pm_per_MV_per_cm": 0.84, "shift_against_O_pm_per_percent_of_strain": -1.18}, "O": {"coordination": 3.3, "bond_A": 2.126, "bader_charge_e": -1.34, "mean_born_charge_e": -2.61}}, "largest_shear_stress_that_the_held_shape_leaves_GPa": 0.3, "anions'_mean_polar_shift_A": 0.285, "effective_polar_frequency_per_cm": 296, "ions'_part_of_the_permittivity_33": {"linear": 19.7, "between fields of ±1 MV/cm": 19.7}, "with_the_ions_clamped": {"e33_C_per_m2": 0.63, "C33_GPa": 440}, "ions'_part_of_e33_C_per_m2": {"linear": -2.27, "between strains of ±0.5%": -2.27}}}, "tetragonal (P4₂/nmc)": {"mean_static_permittivity": {"r²SCAN+rVV10": 37.0, "r²SCAN": 39.2, "PBEsol": 40.1, "LDA": 35.4, "HSE06": 36.4}, "static_permittivity's_principal_values": {"r²SCAN+rVV10": [21.7, 41.0, 48.4], "r²SCAN": [21.4, 44.9, 51.3], "PBEsol": [23.6, 43.5, 53.2], "LDA": [24.1, 38.3, 43.8], "HSE06": [22.2, 39.7, 47.1]}, "mean_optical_permittivity": {"r²SCAN+rVV10": 4.83, "r²SCAN": 4.79, "PBEsol": 5.26, "LDA": 5.3, "HSE06": 4.49}, "Hill_bulk_and_shear_moduli_GPa": {"r²SCAN+rVV10": [203, 63]}, "gap_eV": {"r²SCAN+rVV10": 3.66, "r²SCAN": 3.68, "PBEsol": 3.23, "LDA": 3.21, "HSE06": 4.9}, "lattice_constants_A": {"r²SCAN+rVV10": [5.098, 5.173, 5.083], "r²SCAN": [5.109, 5.199, 5.095], "PBEsol": [5.096, 5.162, 5.079], "LDA": [5.053, 5.102, 5.037], "HSE06": [5.109, 5.184, 5.093]}, "share_of_Hf_and_Zr_with_eight_bonds_of_those_that_vacancies_allow": {"r²SCAN+rVV10": 0.79, "r²SCAN": 0.79, "PBEsol": 0.79, "LDA": 0.88, "HSE06": 0.79}, "what_explains_them_in_r²SCAN+rVV10": {"volume_per_cation_site_A3": 33.51, "density_g_per_cm3": 9.345, "by_element": {"Y": {"coordination": 7.8, "bond_A": 2.313, "bader_charge_e": 2.27, "mean_born_charge_e": 4.02, "shift_against_O_pm_per_MV_per_cm": 2.25}, "Hf": {"coordination": 6.7, "bond_A": 2.14, "bader_charge_e": 2.74, "mean_born_charge_e": 5.3, "shift_against_O_pm_per_MV_per_cm": 1.61}, "Nb": {"coordination": 4.4, "bond_A": 1.919, "bader_charge_e": 2.84, "mean_born_charge_e": 5.93, "shift_against_O_pm_per_MV_per_cm": 2.3}, "O": {"coordination": 3.1, "bond_A": 2.123, "bader_charge_e": -1.35, "mean_born_charge_e": -2.61}}, "largest_shear_stress_that_the_held_shape_leaves_GPa": 0.5, "anions'_mean_tetragonal_shift_along_a_b_c_A": [0.11, 0.24, 0.08], "effective_polar_frequency_per_cm": 224, "ions'_part_of_the_permittivity_33": {"linear": 43.5, "between fields of ±1 MV/cm": 43.0}}}, "monoclinic (P2₁/c)": {"mean_static_permittivity": {"r²SCAN+rVV10": 19.2, "r²SCAN": 19.6, "PBEsol": 20.1, "LDA": 19.1, "HSE06": 18.9}, "static_permittivity's_principal_values": {"r²SCAN+rVV10": [15.4, 20.1, 22.1], "r²SCAN": [15.8, 20.3, 22.5], "PBEsol": [16.2, 20.8, 23.3], "LDA": [15.3, 19.9, 22.1], "HSE06": [15.5, 19.4, 21.7]}, "mean_optical_permittivity": {"r²SCAN+rVV10": 4.75, "r²SCAN": 4.7, "PBEsol": 5.14, "LDA": 5.17, "HSE06": 4.38}, "Hill_bulk_and_shear_moduli_GPa": {"r²SCAN+rVV10": [165, 94]}, "gap_eV": {"r²SCAN+rVV10": 3.26, "r²SCAN": 3.24, "PBEsol": 2.83, "LDA": 2.85, "HSE06": 4.43}, "lattice_constants_A": {"r²SCAN+rVV10": [5.267, 5.107, 5.211], "r²SCAN": [5.316, 5.134, 5.204], "PBEsol": [5.283, 5.114, 5.199], "LDA": [5.22, 5.065, 5.166], "HSE06": [5.325, 5.144, 5.19]}, "what_explains_them_in_r²SCAN+rVV10": {"angles_deg": [90.0, 90.0, 99.1], "volume_per_cation_site_A3": 34.6, "density_g_per_cm3": 9.051, "by_element": {"Y": {"coordination": 6.7, "bond_A": 2.242, "bader_charge_e": 2.23, "mean_born_charge_e": 3.93, "shift_against_O_pm_per_MV_per_cm": 0.47}, "Hf": {"coordination": 6.7, "bond_A": 2.128, "bader_charge_e": 2.72, "mean_born_charge_e": 5.2, "shift_against_O_pm_per_MV_per_cm": 0.55}, "Nb": {"coordination": 6.4, "bond_A": 2.041, "bader_charge_e": 2.88, "mean_born_charge_e": 6.18, "shift_against_O_pm_per_MV_per_cm": 0.57}, "O": {"coordination": 3.4, "bond_A": 2.125, "bader_charge_e": -1.34, "mean_born_charge_e": -2.58}}, "largest_shear_stress_that_the_held_shape_leaves_GPa": 0.9, "effective_polar_frequency_per_cm": 334, "ions'_part_of_the_permittivity_33": {"linear": 15.2, "between fields of ±1 MV/cm": 15.2}}}}, "changes": {"from": "HfO2, stress-free", "the polar phase's mean static permittivity": {"r²SCAN+rVV10": 2.7, "r²SCAN": 3.1, "PBEsol": 2.7, "LDA": 2.3, "HSE06": 3.3, "methods_agree_on_the_sign": "yes"}, "the polar phase's e33, in C/m²": {"r²SCAN+rVV10": -0.24, "r²SCAN": -0.31, "PBEsol": -0.19, "LDA": -0.18, "HSE06": -0.36, "methods_agree_on_the_sign": "yes"}, "the polar phase's d33 with its plane clamped, in pm/V": {"r²SCAN+rVV10": -0.99, "r²SCAN": -1.13, "PBEsol": -0.84, "LDA": -0.81, "HSE06": -1.33, "methods_agree_on_the_sign": "yes"}, "the tetragonal phase's mean static permittivity": {"r²SCAN+rVV10": -42.6, "r²SCAN": -82.9, "PBEsol": -45.3, "LDA": -20.8, "HSE06": -44.9, "methods_agree_on_the_sign": "yes"}, "the monoclinic phase's mean static permittivity": {"r²SCAN+rVV10": 1.9, "r²SCAN": 2.0, "PBEsol": 1.9, "LDA": 1.6, "HSE06": 1.9, "methods_agree_on_the_sign": "yes"}}, "r²SCAN+rVV10_structure_of_the_polar_phase": {"cell_A": [[10.501, 0.0, 0.0], [0.0, 10.082, 0.0], [0.0, 0.0, 10.14]], "fractional_positions": {"Y": "0.9882 0.9941 0.9966; 0.5123 0.7583 0.7474; 0.4844 0.4949 0.4983; 0.2378 0.2540 0.0026", "Hf": "0.9816 0.9929 0.4989; 0.0124 0.7579 0.7466; 0.0119 0.7589 0.2475; 0.9859 0.4923 0.9993; 0.9833 0.4935 0.5002; 0.0169 0.2585 0.7471; 0.0174 0.2586 0.2525; 0.7643 0.9909 0.7518; 0.7660 0.9909 0.2491; 0.7360 0.7619 0.0025; 0.7319 0.7626 0.4997; 0.7680 0.4914 0.2450; 0.7334 0.2567 0.9991; 0.7355 0.2576 0.4984; 0.4824 0.9860 0.0013; 0.4846 0.9928 0.5032; 0.5180 0.7595 0.2508; 0.4855 0.4918 0.0008; 0.5145 0.2581 0.7493; 0.2641 0.9897 0.7500; 0.2641 0.9892 0.2500; 0.2351 0.7565 0.0012; 0.2326 0.7627 0.5031; 0.2329 0.2595 0.5021", "Nb": "0.7675 0.4905 0.7510; 0.5185 0.2560 0.2491; 0.2673 0.4890 0.7548; 0.2657 0.4926 0.2506", "O": "0.8648 0.8458 0.8686; 0.8814 0.8570 0.6235; 0.8668 0.8570 0.3744; 0.8755 0.8487 0.1288; 0.9341 0.5830 0.8117; 0.8137 0.5900 0.5781; 0.9332 0.5911 0.3213; 0.8180 0.5888 0.0674; 0.8607 0.3603 0.8715; 0.8851 0.3578 0.6239; 0.8639 0.3591 0.3750; 0.8862 0.3568 0.1231; 0.9240 0.0963 0.8086; 0.8141 0.0908 0.5651; 0.9305 0.0917 0.3212; 0.8057 0.0913 0.0734; 0.6245 0.8962 0.8800; 0.6336 0.9078 0.6212; 0.6166 0.8983 0.3737; 0.6295 0.8945 0.1273; 0.6917 0.6426 0.8203; 0.5682 0.6767 0.5539; 0.6833 0.6574 0.3169; 0.5678 0.6599 0.0656; 0.6162 0.3959 0.8727; 0.6448 0.3946 0.6296; 0.6128 0.3834 0.3640; 0.6366 0.3923 0.1224; 0.6774 0.1591 0.8231; 0.5639 0.1672 0.5674; 0.6804 0.1610 0.3153; 0.5600 0.1641 0.0777; 0.3624 0.8608 0.8803; 0.3742 0.8625 0.6205; 0.3672 0.8592 0.3741; 0.3851 0.8439 0.1251; 0.4233 0.5820 0.8255; 0.3087 0.5965 0.5882; 0.4243 0.5908 0.3032; 0.3112 0.5813 0.0714; 0.3681 0.3599 0.8692; 0.3753 0.3525 0.6287; 0.3573 0.3565 0.3661; 0.3951 0.3590 0.1326; 0.4296 0.0934 0.8246; 0.3171 0.0927 0.5687; 0.4377 0.1024 0.3202; 0.3209 0.0747 0.0786; 0.1218 0.8795 0.8683; 0.1290 0.8973 0.6229; 0.1139 0.8881 0.3750; 0.1397 0.8849 0.1302; 0.1828 0.6456 0.8176; 0.0631 0.6642 0.5643; 0.1856 0.6494 0.3178; 0.0625 0.6630 0.0644; 0.1165 0.3973 0.8716; 0.1356 0.4004 0.6278; 0.1180 0.3970 0.3784; 0.1344 0.4110 0.1349; 0.1727 0.1513 0.8136; 0.0636 0.1660 0.5649; 0.1835 0.1564 0.3240; 0.0637 0.1692 0.0839"}}, "notes_on_the_results": {"doubts": ["In r²SCAN+rVV10, r²SCAN, PBEsol and HSE06 the tetragonal cell has distorted with the cell's own period, and only 79% of the Hf and Zr that could have eight bonds keep them. That can halve its permittivity."]}, "run_times": ["one phase's search with PET-MAD, and its r²SCAN+rVV10 relaxations in our DFT code, 6 runs (96 atoms): 228 to 362 s each on 8 vCPUs (AMD EPYC, Intel Xeon).", "r²SCAN+rVV10 relaxations and responses to fields and strains, for 3 phases, in our DFT code (96 atoms): 3,488 s on 16 vCPUs (AMD EPYC).", "the phases relaxed again in r²SCAN, in our DFT code, with steps from PET-MAD (96 atoms): 236 s on 8 vCPUs (AMD EPYC).", "r²SCAN relaxations and responses to fields and strains, for 3 phases, in our DFT code (96 atoms): 2,425 s on 16 vCPUs (AMD EPYC).", "the phases relaxed again in PBEsol, in our DFT code, with steps from PET-MAD (96 atoms): 153 s on 8 vCPUs (AMD EPYC).", "PBEsol relaxations and responses to fields and strains, for 3 phases, in our DFT code (96 atoms): 1,532 s on 16 vCPUs (AMD EPYC).", "the phases relaxed again in LDA, in our DFT code, with steps from PET-MAD (96 atoms): 197 s on 8 vCPUs (AMD EPYC).", "LDA relaxations and responses to fields and strains, for 3 phases, in our DFT code (96 atoms): 1,414 s on 16 vCPUs (AMD EPYC).", "HSE06 relaxations and responses to fields and strains, for 3 phases, in our DFT code (96 atoms): 489 s on one H200."]}